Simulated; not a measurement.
{"material": "Ba(110) on Ti₂N(101) (anti-rutile structure)", "family": "metal films on conducting carbides and nitrides", "design": {"metal": "Ba(110)", "substrate": "Ti2N(101)"}, "interface": "Ba(110) on Ti₂N(101) (anti-rutile structure)", "metal_structure": "bcc", "model": "A clean film on a clean face, at 0 K. It is strained to a common cell with at least six of its atoms to a layer, and never to a smaller one or a multiple of that, even where the two lattices match, so it usually meets the face at many different sites. The work of adhesion is the work to part them, or twice the metal's surface energy if that is less. The contact angle follows from it by the Young–Dupré equation.", "method": "r²SCAN+rVV10 with PAW at 450 eV, in the DFT code. The learned potential PET-MAD searched for the face's reconstruction and the film's placing, and DFT relaxed the lowest that it found, with the ceramic's lower half held and the film's outer layers rigid. There is no dipole correction. Each material's crystal and surface energy, and an insulator's band edges, were calculated once beforehand, and aren't among this design's timed runs.", "check_against_measurements": {"summary": "The work of adhesion was compared with published wetting, mostly read at second hand (Samsonov 1980, Xiao 1996, Nicholas 1998, Frage 2002, and others). Nearly all is of liquid drops, whose works were divided by 0.78, the median ratio of the liquids' measured tensions to the calculated surface energies. Only six pairs on these crystals were scored, too few for a verdict. Changes between Ag, Cu, Co and Ni on TiN were 0.89 J/m² off, against 1.68 for predicting none. The one change of substrate was 2.7 J/m² off, against a single doubtful angle for Co on ZrN, so the least change is supported only for a change of metal. On TiN and TiC, Ag, Cu, Co and Sn came out 0.5 to 1.2 J/m² too high. Pairs that reacted in the laboratory or were disputed were left out, though some are allowed here, such as Co on TiC. The angle was not scored, and the height is unchecked. Those six are all on the rock salt structure. Two that were found later, Cu on Mo₂C and Ag on Ti₂SnC, were missed by 0.1 and 0.2 J/m². The second was calculated to wet fully, so its value is just twice silver's surface energy. The other structures are unchecked, as are films of Sb, Bi and compounds.", "properties": {"work of adhesion": {"bar": "missed, with an error in a change of 1.30 J/m² where at most 0.45 was allowed, on 4 independent changes where 8 were needed", "least_change_taken_as_resolved": "1.5 J/m²"}}}, "caution": "Some of these results are doubtful; see the notes after them.", "work_of_adhesion_J_per_m2": 0.8, "work_to_part_J_per_m2": 1.66, "work_to_part_before_sides_relax_J_per_m2": 2.01, "work_to_part_by_PET_MAD_J_per_m2": 1.22, "given_back_as_sides_relax_J_per_m2": {"film": 0.32, "ceramic": 0.03}, "contact_angle_degrees": 0, "metal_surface_energy_J_per_m2": 0.4, "ceramic_surface_energy_mean_of_both_faces_J_per_m2": 2.99, "first_layer_above_highest_ceramic_atom_angstrom": 2.16, "first_layer_to_nearest_ceramic_atom": {"Ba–Ti": {"least_angstrom": 3.06, "mean_angstrom": 3.21, "film_atoms": 8, "film_atoms_near_the_least": 7, "near_means_within_angstrom": 0.35}, "Ba–N": {"least_angstrom": 2.85, "mean_angstrom": 2.92, "film_atoms": 8, "film_atoms_near_the_least": 8, "near_means_within_angstrom": 0.35}}, "in_the_top_angstrom_of_a_cell_of_the_bare_face": "2 Ti and 2 N", "area_angstrom2": 142.2, "film_principal_strains": [0.0193, -0.0168], "angle_as_laid_between_film_shortest_in_plane_bond_and_face_shortest_repeat_degrees": 55.7, "k_mesh": [5, 1, 1], "crystals": ["Ti₂N is indexed in P42/mnm, with a = 4.925 Å, c = 3.019 Å, as DFT relaxed it. It started from the Crystallography Open Database's entry 1100031, which PET-MAD relaxed first."], "structure_relaxed_by_PET_MAD": {"cell_angstrom": [[0.0, 4.925, 0.0], [-28.882, 0.0, 0.0], [0.0, 0.0, 33.017]], "elements": ["Ti", "Ti", "Ti", "Ti", "Ti", "Ti", "Ti", "Ti", "Ti", "Ti", "N", "N", "N", "N", "N", "N", "N", "N", "N", "N", "Ti", "Ti", "Ti", "Ti", "Ti", "Ti", "Ti", "Ti", "Ti", "Ti", "Ti", "Ti", "Ti", "Ti", "Ti", "Ti", "Ti", "Ti", "Ti", "Ti", "N", "N", "N", "N", "N", "N", "N", "N", "N", "N", "Ti", "Ti", "Ti", "Ti", "Ti", "Ti", "Ti", "Ti", "Ti", "Ti", "Ti", "Ti", "Ti", "Ti", "Ti", "Ti", "Ti", "Ti", "Ti", "Ti", "N", "N", "N", "N", "N", "N", "N", "N", "N", "N", "Ti", "Ti", "Ti", "Ti", "Ti", "Ti", "Ti", "Ti", "Ti", "Ti", "Ti", "Ti", "Ti", "Ti", "Ti", "Ti", "Ti", "Ti", "Ti", "Ti", "N", "N", "N", "N", "N", "N", "N", "N", "N", "N", "Ti", "Ti", "Ti", "Ti", "Ti", "Ti", "Ti", "Ti", "Ti", "Ti", "Ba", "Ba", "Ba", "Ba", "Ba", "Ba", "Ba", "Ba", "Ba", "Ba", "Ba", "Ba", "Ba", "Ba", "Ba", "Ba", "Ba", "Ba", "Ba", "Ba", "Ba", "Ba", "Ba", "Ba", "Ba", "Ba", "Ba", "Ba", "Ba", "Ba", "Ba", "Ba"], "positions_angstrom": [[-4.244, 3.407, 5.503], [-10.02, 3.407, 5.503], [-15.796, 3.407, 5.503], [-21.573, 3.407, 5.503], [-27.349, 3.407, 5.503], [-1.361, 3.975, 5.5], [-7.138, 3.975, 5.5], [-12.914, 3.975, 5.5], [-18.69, 3.975, 5.5], [-24.467, 3.975, 5.5], [-0.214, 2.407, 5.941], [-5.99, 2.407, 5.941], [-11.767, 2.407, 5.941], [-17.543, 2.407, 5.941], [-23.319, 2.407, 5.941], [-3.103, 0.056, 5.941], [-8.88, 0.056, 5.941], [-14.656, 0.056, 5.941], [-20.432, 0.056, 5.941], [-26.209, 0.056, 5.941], [-1.957, 1.556, 6.743], [-7.734, 1.556, 6.743], [-13.51, 1.556, 6.743], [-19.286, 1.556, 6.743], [-25.063, 1.556, 6.743], [-4.846, 0.906, 6.745], [-10.623, 0.906, 6.745], [-16.399, 0.906, 6.745], [-22.176, 0.906, 6.745], [-27.952, 0.906, 6.745], [-0.134, 3.438, 7.863], [-5.91, 3.438, 7.863], [-11.686, 3.438, 7.863], [-17.463, 3.438, 7.863], [-23.239, 3.438, 7.863], [-3.022, 3.948, 7.863], [-8.798, 3.948, 7.863], [-14.575, 3.948, 7.863], [-20.351, 3.948, 7.863], [-26.128, 3.948, 7.863], [-1.834, 2.455, 8.602], [-7.61, 2.455, 8.602], [-13.387, 2.455, 8.602], [-19.163, 2.455, 8.602], [-24.94, 2.455, 8.602], [-4.722, 0.007, 8.602], [-10.498, 0.007, 8.602], [-16.274, 0.007, 8.602], [-22.051, 0.007, 8.602], [-27.827, 0.007, 8.602], [-3.486, 1.462, 9.362], [-9.263, 1.462, 9.362], [-15.039, 1.462, 9.362], [-20.815, 1.462, 9.362], [-26.592, 1.462, 9.362], [-0.598, 1.001, 9.362], [-6.374, 1.001, 9.362], [-12.151, 1.001, 9.362], [-17.927, 1.001, 9.362], [-23.704, 1.001, 9.362], [-1.756, 3.439, 10.417], [-7.532, 3.455, 10.432], [-13.296, 3.425, 10.422], [-19.057, 3.427, 10.438], [-24.849, 3.451, 10.434], [-4.65, 3.937, 10.431], [-10.417, 3.943, 10.411], [-16.174, 3.956, 10.432], [-21.956, 3.955, 10.442], [-27.74, 3.943, 10.413], [-3.418, 2.463, 11.177], [-9.189, 2.475, 11.171], [-14.959, 2.46, 11.173], [-20.729, 2.469, 11.183], [-26.508, 2.482, 11.178], [-0.522, 4.925, 11.142], [-6.306, 4.916, 11.202], [-12.079, 4.927, 11.144], [-17.837, 4.915, 11.184], [-23.624, 4.92, 11.195], [-5.11, 1.488, 11.949], [-10.89, 1.522, 11.898], [-16.682, 1.541, 11.904], [-22.442, 1.52, 11.92], [-28.205, 1.511, 11.9], [-2.227, 0.942, 11.907], [-7.989, 0.983, 11.949], [-13.802, 0.907, 11.888], [-19.557, 0.922, 11.907], [-25.319, 0.975, 11.936], [-3.291, 3.34, 13.044], [-9.121, 3.424, 13.008], [-14.793, 3.284, 13.056], [-20.582, 3.309, 13.072], [-26.432, 3.423, 13.033], [-0.396, 4.033, 12.967], [-6.236, 3.984, 13.084], [-11.943, 4.065, 12.984], [-17.67, 4.071, 13.078], [-23.527, 4.028, 13.086], [-5.035, 2.513, 13.865], [-10.881, 2.58, 13.836], [-16.574, 2.518, 13.846], [-22.359, 2.524, 13.855], [-28.187, 2.576, 13.833], [-2.118, 4.777, 13.866], [-8.005, 4.894, 13.865], [-13.698, 4.801, 13.849], [-19.448, 4.833, 13.854], [-25.311, 4.899, 13.866], [-1.018, 1.507, 14.208], [-6.677, 1.429, 14.392], [-12.661, 1.583, 14.209], [-18.38, 1.625, 14.271], [-24.062, 1.504, 14.324], [-3.769, 0.965, 14.307], [-9.696, 1.049, 14.331], [-15.496, 0.809, 14.263], [-21.211, 0.862, 14.24], [-26.996, 1.054, 14.34], [-4.447, -1.255, 16.44], [-0.677, 3.714, 16.353], [-12.204, -0.731, 16.422], [-8.267, 3.578, 16.476], [-18.727, -0.21, 16.768], [-15.667, 2.786, 16.622], [-25.452, -0.783, 16.67], [-21.894, 2.906, 16.691], [-3.607, 2.339, 20.379], [0.016, 0.093, 20.363], [-11.069, 2.33, 20.313], [-7.298, 0.081, 20.366], [-18.357, 2.418, 20.464], [-14.786, -0.001, 20.376], [-25.316, 2.366, 20.489], [-21.875, 0.019, 20.437], [-3.797, -0.019, 23.975], [-0.186, 2.443, 23.975], [-11.017, -0.019, 23.975], [-7.407, 2.443, 23.975], [-18.238, -0.019, 23.975], [-14.628, 2.443, 23.975], [-25.458, -0.019, 23.975], [-21.848, 2.443, 23.975], [-3.797, 2.443, 27.517], [-0.186, -0.019, 27.517], [-11.017, 2.443, 27.517], [-7.407, -0.019, 27.517], [-18.238, 2.443, 27.517], [-14.628, -0.019, 27.517], [-25.458, 2.443, 27.517], [-21.848, -0.019, 27.517]]}, "structure_relaxed_by_DFT": {"cell_angstrom": [[0.0, 4.925, 0.0], [-28.882, 0.0, 0.0], [0.0, 0.0, 33.017]], "elements": ["Ti", "Ti", "Ti", "Ti", "Ti", "Ti", "Ti", "Ti", "Ti", "Ti", "N", "N", "N", "N", "N", "N", "N", "N", "N", "N", "Ti", "Ti", "Ti", "Ti", "Ti", "Ti", "Ti", "Ti", "Ti", "Ti", "Ti", "Ti", "Ti", "Ti", "Ti", "Ti", "Ti", "Ti", "Ti", "Ti", "N", "N", "N", "N", "N", "N", "N", "N", "N", "N", "Ti", "Ti", "Ti", "Ti", "Ti", "Ti", "Ti", "Ti", "Ti", "Ti", "Ti", "Ti", "Ti", "Ti", "Ti", "Ti", "Ti", "Ti", "Ti", "Ti", "N", "N", "N", "N", "N", "N", "N", "N", "N", "N", "Ti", "Ti", "Ti", "Ti", "Ti", "Ti", "Ti", "Ti", "Ti", "Ti", "Ti", "Ti", "Ti", "Ti", "Ti", "Ti", "Ti", "Ti", "Ti", "Ti", "N", "N", "N", "N", "N", "N", "N", "N", "N", "N", "Ti", "Ti", "Ti", "Ti", "Ti", "Ti", "Ti", "Ti", "Ti", "Ti", "Ba", "Ba", "Ba", "Ba", "Ba", "Ba", "Ba", "Ba", "Ba", "Ba", "Ba", "Ba", "Ba", "Ba", "Ba", "Ba", "Ba", "Ba", "Ba", "Ba", "Ba", "Ba", "Ba", "Ba", "Ba", "Ba", "Ba", "Ba", "Ba", "Ba", "Ba", "Ba"], "positions_angstrom": [[-4.244, 3.407, 5.503], [-10.02, 3.407, 5.503], [-15.796, 3.407, 5.503], [-21.573, 3.407, 5.503], [-27.349, 3.407, 5.503], [-1.361, 3.975, 5.5], [-7.138, 3.975, 5.5], [-12.914, 3.975, 5.5], [-18.69, 3.975, 5.5], [-24.467, 3.975, 5.5], [-0.214, 2.407, 5.941], [-5.99, 2.407, 5.941], [-11.767, 2.407, 5.941], [-17.543, 2.407, 5.941], [-23.319, 2.407, 5.941], [-3.103, 0.056, 5.941], [-8.88, 0.056, 5.941], [-14.656, 0.056, 5.941], [-20.432, 0.056, 5.941], [-26.209, 0.056, 5.941], [-1.957, 1.556, 6.743], [-7.734, 1.556, 6.743], [-13.51, 1.556, 6.743], [-19.286, 1.556, 6.743], [-25.063, 1.556, 6.743], [-4.846, 0.906, 6.745], [-10.623, 0.906, 6.745], [-16.399, 0.906, 6.745], [-22.176, 0.906, 6.745], [-27.952, 0.906, 6.745], [-0.134, 3.438, 7.863], [-5.91, 3.438, 7.863], [-11.686, 3.438, 7.863], [-17.463, 3.438, 7.863], [-23.239, 3.438, 7.863], [-3.022, 3.948, 7.863], [-8.798, 3.948, 7.863], [-14.575, 3.948, 7.863], [-20.351, 3.948, 7.863], [-26.128, 3.948, 7.863], [-1.834, 2.455, 8.602], [-7.61, 2.455, 8.602], [-13.387, 2.455, 8.602], [-19.163, 2.455, 8.602], [-24.94, 2.455, 8.602], [-4.722, 0.007, 8.602], [-10.498, 0.007, 8.602], [-16.274, 0.007, 8.602], [-22.051, 0.007, 8.602], [-27.827, 0.007, 8.602], [-3.486, 1.462, 9.362], [-9.263, 1.462, 9.362], [-15.039, 1.462, 9.362], [-20.815, 1.462, 9.362], [-26.592, 1.462, 9.362], [-0.598, 1.001, 9.362], [-6.374, 1.001, 9.362], [-12.151, 1.001, 9.362], [-17.927, 1.001, 9.362], [-23.704, 1.001, 9.362], [-1.766, 3.438, 10.422], [-7.532, 3.447, 10.432], [-13.309, 3.441, 10.42], [-19.087, 3.447, 10.429], [-24.866, 3.453, 10.433], [-4.652, 3.937, 10.436], [-10.419, 3.943, 10.421], [-16.195, 3.938, 10.425], [-21.978, 3.936, 10.435], [-27.753, 3.942, 10.419], [-3.424, 2.46, 11.175], [-9.19, 2.461, 11.165], [-14.964, 2.463, 11.172], [-20.744, 2.467, 11.188], [-26.527, 2.473, 11.174], [-0.535, 4.925, 11.142], [-6.307, 4.911, 11.194], [-12.079, 4.928, 11.151], [-17.851, 4.916, 11.18], [-23.639, 4.917, 11.194], [-5.118, 1.486, 11.928], [-10.893, 1.511, 11.899], [-16.658, 1.497, 11.914], [-22.444, 1.489, 11.93], [-28.226, 1.504, 11.901], [-2.239, 0.948, 11.9], [-7.996, 0.964, 11.927], [-13.783, 0.949, 11.9], [-19.545, 0.964, 11.923], [-25.339, 0.978, 11.923], [-3.295, 3.346, 13.05], [-9.124, 3.415, 12.993], [-14.824, 3.341, 13.038], [-20.631, 3.373, 13.058], [-26.463, 3.442, 13.01], [-0.428, 4.008, 12.96], [-6.225, 3.971, 13.075], [-11.962, 4.028, 12.982], [-17.719, 4.015, 13.046], [-23.561, 3.986, 13.065], [-5.037, 2.484, 13.845], [-10.844, 2.563, 13.838], [-16.569, 2.509, 13.84], [-22.37, 2.501, 13.84], [-28.186, 2.554, 13.816], [-2.128, 4.818, 13.84], [-7.984, 4.882, 13.835], [-13.679, 4.839, 13.843], [-19.464, 4.87, 13.835], [-25.308, 4.914, 13.829], [-0.995, 1.476, 14.244], [-6.696, 1.421, 14.351], [-12.567, 1.528, 14.251], [-18.296, 1.541, 14.279], [-24.057, 1.478, 14.313], [-3.817, 0.945, 14.305], [-9.652, 1.037, 14.296], [-15.42, 0.895, 14.285], [-21.183, 0.925, 14.289], [-26.976, 1.075, 14.317], [-4.478, -1.476, 16.467], [-0.608, 3.785, 16.326], [-12.24, -0.793, 16.383], [-8.258, 3.671, 16.448], [-18.85, -0.397, 16.628], [-15.692, 2.891, 16.59], [-25.485, -0.754, 16.591], [-22.038, 2.914, 16.689], [-3.615, 2.336, 20.304], [-0.05, 0.126, 20.283], [-11.013, 2.302, 20.123], [-7.262, 0.157, 20.24], [-18.336, 2.41, 20.332], [-14.704, 0.058, 20.259], [-25.405, 2.352, 20.306], [-21.904, 0.031, 20.317], [-3.794, -0.016, 23.874], [-0.184, 2.446, 23.874], [-11.014, -0.016, 23.874], [-7.404, 2.446, 23.874], [-18.235, -0.016, 23.874], [-14.625, 2.446, 23.874], [-25.455, -0.016, 23.874], [-21.845, 2.446, 23.874], [-3.794, 2.446, 27.416], [-0.184, -0.016, 27.416], [-11.014, 2.446, 27.416], [-7.404, -0.016, 27.416], [-18.235, 2.446, 27.416], [-14.625, -0.016, 27.416], [-25.455, 2.446, 27.416], [-21.845, -0.016, 27.416]]}, "work_of_adhesion_is_capped": "The calculated work to part is larger than the metal's own work of cohesion, so the work of adhesion is the latter. The work to part is the interface's, and a margin of under about 0.1 J/m² doesn't settle which would break first.", "notes_on_the_results": {"warnings": ["The first layer's atoms have moved sideways against one another by 1.0 Å in rms, so that layer has turned or rearranged under the rest of the film, and the results are for that structure. In PET-MAD this placing takes 1.22 J/m² to part, against a median of 1.21 for all 16."]}, "run_times": ["search of a film's placings with PET-MAD (152 atoms): 157 s on 16 vCPUs (AMD EPYC).", "r²SCAN+rVV10 relaxation of a slab, 5 runs (32 to 152 atoms): 24 to 1,024 s each on 16 vCPUs (AMD EPYC, Intel Xeon)."]}